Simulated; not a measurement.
{"formula": "RbCdF3", "space_group": "Pm-3m", "property": "Seebeck coefficient against doping and temperature", "of": {"carriers": "electrons"}, "method": {"name": "Boltzmann equation at a constant relaxation time, on r²SCAN's bands with spin–orbit coupling", "program": "The DFT code and BoltzTraP2 26.3.1", "known_error": "In our only tests with gaps over 1 eV in r²SCAN, on three oxides and TiCoSb, whose gaps reach 2.2 eV, it fell short of all 14 measured coefficients, typically by a third."}, "notes": ["BoltzTraP2 interpolated the bands from 153 k-points that symmetry leaves distinct, and misses further points near the edges by about 1 meV.", "Each mass is that of one parabolic band with as many electrons and the same conductivity or Seebeck coefficient.", "While one sign of carrier conducts, the coefficient depends on how the relaxation time changes with energy, and not on its length. The second set of values has scattering in proportion to the density of states, which in doped crystals missed measurements by more, nearly always falling short, and sometimes had the wrong sign.", "The highest power factor is sought among the dopings of 10¹⁷ to 10²¹ per cm³ that give the coefficient the carriers' own sign, and leave the Fermi level within 0.5 eV of the gap.", "Doping only moves the Fermi level in the static crystal's bands, which is crude at 10²¹ per cm³. Phonon drag and polarons are left out, and whether the crystal can be so doped or so heated isn't calculated.", "The remaining notes are on the crystal's structure and ground state.", "The gap of a halide in r²SCAN is typically 25 to 35% too narrow, by our tests."], "caution": "Some of these results are doubtful; see the notes after them.", "structure": {"cell": {"a": 4.415}, "sites": [["Rb", "1a", 0, 0, 0], ["Cd", "1b", 0.5, 0.5, 0.5], ["F", "3c", 0, 0.5, 0.5]], "relaxed_in": "r²SCAN", "starting_structure": "a calculated one from the Materials Project"}, "values": {"net_doping_per_cm3": [1e+18, 1e+19, 1e+20, 1e+21], "seebeck_coefficient_microvolt_per_K": {"300 K": [-390, -201, -62, null], "600 K": [-480, -285, -114, null], "900 K": [-533, -336, -154, null]}, "seebeck_coefficient_with_scattering_by_density_of_states_microvolt_per_K": {"300 K": [-342, -160, -41, null], "600 K": [-433, -240, -81, null], "900 K": [-485, -290, -115, null]}, "conductivity_over_relaxation_time_1e18_per_ohm_m_s": {"300 K": [0.062, 0.62, 6.0, null], "600 K": [0.061, 0.61, 6.0, null], "900 K": [0.06, 0.6, 5.9, null]}, "fermi_level_above_the_conduction_band_bottom_eV": {"300 K": [-0.05, 0.02, 0.17, null], "600 K": [-0.16, -0.03, 0.16, null], "900 K": [-0.29, -0.1, 0.13, null]}, "conductivity_mass_in_electron_masses": {"300 K": [0.45, 0.45, 0.47, null], "600 K": [0.46, 0.46, 0.47, null], "900 K": [0.47, 0.47, 0.48, null]}, "seebeck_mass_in_electron_masses": {"300 K": [0.45, 0.45, 0.45, null], "600 K": [0.45, 0.45, 0.45, null], "900 K": [0.45, 0.45, 0.46, null]}, "highest_power_factor_over_relaxation_time_1e10_W_per_m_K2_s": {"300 K": 2.8, "600 K": 7.8, "900 K": 14}, "doping_at_that_power_factor_per_cm3": {"300 K": 3e+19, "600 K": 8e+19, "900 K": 1e+20}, "seebeck_coefficient_at_that_power_factor_microvolt_per_K": {"300 K": -130, "600 K": -131, "900 K": -131}, "gap_of_these_bands_eV": 3.95}, "ground_state": {"method": "r²SCAN", "program": "dft", "energy_above_hull_meV_per_atom": 0, "magnetic_order": "none"}, "notes_on_the_results": {"notes": ["The bands have a gap of 3.95 eV, against a gap of 3.96 eV without spin–orbit coupling.", "Within 0.3 eV of their bottom, the conduction bands have minima at Γ (one valley).", "A null Seebeck coefficient at one doping is where the Fermi level would lie over 0.5 eV beyond the gap, which wasn't calculated."]}, "run_times": {"this_property": ["r²SCAN+SOC single point with band energies, 2 runs (5 atoms, 5×5×5 k-mesh): 6 s (bands at 28 k-points) and 15 s (bands at 77 k-points) on 4 vCPUs (Intel Xeon).", "r²SCAN+SOC single point with band energies (5 atoms, 5×5×5 k-mesh, bands at 88 k-points): 8 s on 16 vCPUs (AMD EPYC).", "BoltzTraP2, band interpolation and Boltzmann transport (5 atoms, 3 bands, 153 irreducible k-points): 4 s on 4 vCPUs (AMD EPYC).", "BoltzTraP2, band interpolation and search for valleys (5 atoms, 3 bands, 153 irreducible k-points): 3 s on 4 vCPUs (AMD EPYC).", "Together these used 4.0 vCPU-minutes."]}}